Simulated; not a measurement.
{"formula": "Ti2GeO6", "space_group": "Ibam", "property": "effective masses", "method": {"name": "r²SCAN without spin–orbit coupling or phonons, as the bare bands' conductivity masses, averaged over each edge's carriers at 300 K", "program": "The DFT code and BoltzTraP2 26.3.1"}, "notes": ["A carrier's mass is the harmonic mean over directions.", "The distance to the next band is the least at one k-point, among the states within 0.1 eV of the edge.", "Coordinates of k are in the reciprocal axes of the conventional cell.", "The remaining notes are on the crystal's structure and ground state.", "In a wide-gap oxide of Ti, V, Nb, Ta, Mo or W, the gap in r²SCAN is typically 0 to 15% below the measured edge of absorption, by our tests."], "caution": "Some of these results are doubtful; see the notes after them.", "values": {"electron_mass_mₑ": 2.7, "electron_masses_by_direction_mₑ": {"along a": 1.5, "along b": 3.7, "along c": 5.7}, "electron_density_of_states_mass_mₑ": 2.8, "effective_density_of_conduction_states_at_300_K_per_cm3": 1.2e+20, "conduction_bottom_at": "zone-boundary point k = (0, 1, 0)", "distance_to_the_next_conduction_band_eV": 0.0, "hole_mass_mₑ": 5.6, "hole_masses_by_direction_mₑ": {"along c": 4.2, "along b": 4.3, "along a": 17}, "hole_density_of_states_mass_mₑ": 8.8, "effective_density_of_valence_states_at_300_K_per_cm3": 6.5e+20, "valence_top_at": "near k = (0.27, 1, 0)", "distance_to_the_next_valence_band_eV": 0.0}, "structure": {"cell": {"a": 5.346, "b": 11.778, "c": 9.852}, "sites": [["Ti", "8j", 0.2305, 0.335, 0], ["Ge", "4a", 0, 0, 0.25], ["O", "8j", 0.0996, 0.7023, 0], ["O", "16k", 0.1903, 0.0852, 0.3502]], "relaxed_in": "r²SCAN", "starting_structure": "a calculated one from the Alexandria database"}, "ground_state": {"method": "r²SCAN", "program": "dft", "energy_above_hull_meV_per_atom": 119, "magnetic_order": "none"}, "notes_on_the_results": {"notes": ["The valence band comes within 0.02 eV of its top at the zone-boundary point k = (0, 1, 0) too.", "The remaining notes are on the crystal's structure and ground state.", "The crystal's relaxation began in space group C2/c with 18 atoms in the primitive cell, and ended within 0.03 Å of the higher symmetry of space group Ibam."], "on_the_method": {"known_error": "We have no test on bands as narrow as its holes', whose masses depend strongly on the functional, and whose real carriers often hop as small polarons, while in our tests the electrons' masses of 12 semiconductors were 8% off HSE06's."}}, "run_times": {"this_property": ["r²SCAN single point with band energies, 5 runs (18 atoms, 36 k-points): from 13 s (bands at 63 k-points) to 28 s (bands at 221 k-points) on 16 vCPUs, summing to 1.8 min.", "r²SCAN single point with band energies (18 atoms, 36 k-points, bands at 1 k-point): 16 s on 4 vCPUs (AMD EPYC).", "BoltzTraP2, band interpolation and Boltzmann transport (18 atoms, 12 bands, 538 irreducible k-points): 9 s on 4 vCPUs (AMD EPYC).", "Together these used 30 vCPU-minutes."]}}